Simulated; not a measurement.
{"formula": "Cu2InAlTe4", "space_group": "I-42m", "property": "piezoelectric response", "method": {"name": "r²SCAN+rVV10, from the Berry phases and stresses of strained cells, the Born charges and the vibrations at Γ, at 0 K, with the response to a field in r²SCAN", "program": "dft", "known_error": "In our tests of r²SCAN on three crystals like wurtzite, d₃₃ was 2 to 20% from the measured one, and a soft crystal's coefficients, or those whose electrons' and atoms' parts largely cancel, can be much further off."}, "notes": ["The coefficients are the independent ones of one domain, in Voigt's notation, with x along a and y in the plane of a and b. e is for a held strain, and d for a free crystal. Both change sign in the inverted crystal.", "The values leave out spin–orbit coupling.", "The remaining notes are on the crystal's structure and ground state.", "r²SCAN+rVV10 puts Cu's and Ag's filled d levels too high, so such a compound's gap is typically 0.6 to 1.1 eV too narrow, and can close.", "With spin–orbit coupling a gap in r²SCAN+rVV10 is usually too narrow, so it needn't be nearer the real one than the gap without."], "caution": "Some of these results are doubtful; see the notes after them.", "structure": {"cell": {"a": 6.1, "c": 12.197}, "sites": [["Cu", "4d", 0, 0.5, 0.25], ["In", "2a", 0, 0, 0], ["Al", "2b", 0, 0, 0.5], ["Te", "8i", 0.2372, 0.2372, 0.3638]], "relaxed_in": "r²SCAN+rVV10", "starting_structure": "a calculated one from the Alexandria database"}, "values": {"largest_longitudinal_e_C_per_m2": 0.03, "largest_longitudinal_d_pC_per_N": 0.4, "largest_shear_d_pC_per_N": 1.2, "size_of_hydrostatic_d_pC_per_N": 0.0, "largest_longitudinal_g_mV_m_per_N": 4.0, "largest_thickness_coupling_k2_percent": 0.0, "largest_shear_thickness_coupling_k2_percent": 0.0, "largest_clamped_film_e31f_C_per_m2": 0.04, "largest_harvesting_figure_GPa": 0.01, "e_C_per_m2": {"e14": -0.04, "e36": 0.01}, "d_pC_per_N": {"d14": -1.2, "d36": 0.3}, "elastic_constants_GPa": {"C11": 75.3, "C12": 46.4, "C13": 45.7, "C33": 77.0, "C44": 32.5, "C66": 33.7}}, "ground_state": {"method": "r²SCAN+rVV10", "program": "dft", "energy_above_hull_meV_per_atom": 3, "magnetic_order": "none"}, "notes_on_the_results": {"notes": ["The longitudinal e is largest in size along (x, y, z) = (0.58, 0.58, 0.58), at −0.03 C/m². Of that, +0.62 comes from the electrons with the atoms held, and −0.65 from the atoms' shifts.", "A plate's most nearly longitudinal thickness vibration has a coupling k² of under 0.1%, however the plate is cut. A shear thickness vibration's k² is under 0.1% in any cut.", "In a film that its substrate holds in the plane, the transverse coefficient e₃₁,f, which is the charge on its faces for a stretch in the plane, is up to 0.04 C/m² in size, with the film's normal along a. The harvesting figure e₃₁,f²/ε is under 0.1 GPa.", "In size, the largest longitudinal d is 0.4 pC/N, along (x, y, z) = (0.58, 0.58, 0.58). The largest voltage coefficient g of a plate with electrodes on its faces, which is d over the free crystal's permittivity, both along its normal, is 4.0 mV m/N, along (x, y, z) = (0.57, 0.57, 0.58). The largest shear coefficient of any cut is 1.2 pC/N in size, with the field along a, and the shear in the plane normal to the field. The crystal isn't polar, so an equal pressure on all sides gives no polarisation.", "No total e here reaches 0.1 C/m², and two programs' values can differ by 0.02 C/m², so e and the figures that follow from it are rough."]}, "run_times": {"this_property": ["r²SCAN+rVV10 finite-difference Γ-point phonons with their ground state (8 atoms, 200 k-points): 1.9 min on 16 vCPUs (AMD EPYC).", "r²SCAN DFPT permittivity and Born charges with their ground state (8 atoms, 200 k-points, further k-points of its own for the field's response): 61 s on 16 vCPUs (AMD EPYC).", "r²SCAN+rVV10 single point with Berry-phase polarisation (8 atoms, 8×8×8 k-mesh): 92 s on 4 vCPUs (AMD EPYC).", "r²SCAN+rVV10 single point with Berry-phase polarisation, 4 runs (8 atoms, 8×8×8 k-mesh): 46 to 86 s each on 16 vCPUs (AMD EPYC), summing to 4.2 min.", "Together these used 2.0 vCPU-hours."]}}